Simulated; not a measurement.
{"formula": "LiSnF3", "space_group": "R3m", "property": "refractive index and optical absorption", "method": {"name": "r²SCAN by independent particles, moved to HSE06's gap, without excitons, local fields, phonons or spin–orbit coupling", "program": "dft", "known_error": "In our tests on 54 crystals with direct gaps over 1.2 eV, it missed the refractive index measured below the gap by 3% on average, while Abbe numbers were about a quarter too high, and absorption near the edge was often only half the measured."}, "notes": ["The onsets rest on HSE06's gap, which is too narrow in such halides, and leave out excitons, which lower a real edge and so take back part of that error. In our tests on five, that gap lay from 1.5 eV under the measured edge of absorption to 0.3 above it.", "Coordinates of k are in the reciprocal axes of the conventional cell.", "The remaining notes are on the crystal's structure and ground state.", "The gap of a halide in r²SCAN is typically 25 to 35% too narrow, by our tests."], "structure": {"cell": {"a": 5.704, "c": 7.127}, "sites": [["Li", "3a", 0, 0, 0], ["Sn", "3a", 0, 0, 0.4281], ["F", "9b", 0.1775, 0.8225, 0.8887]], "relaxed_in": "r²SCAN", "starting_structure": "a calculated one, made by putting other elements into a structure from the Materials Project or the Crystallography Open Database and relaxing it with the learned potential PET-OMat"}, "values": {"refractive_index_at_long_wavelengths": 1.73, "electronic_permittivity": 2.99, "refractive_index_at_589_nm": 1.77, "refractive_index_at_589_nm_by_polarisation": {"across c": 1.78, "along c": 1.74}, "birefringence_at_long_wavelengths": 0.038, "birefringence_at_589_nm": 0.048, "abbe_number": 27, "onset_of_direct_absorption_at_1_per_μm_eV": 5.21, "onset_above_band_gap_eV": 0.32, "onset_of_direct_absorption_at_10_per_μm_eV": 5.27, "direct_absorption_at_589_nm_per_μm": 0, "efficiency_of_an_ideal_solar_cell_0.5_μm_thick_by_direct_absorption_percent": 0.0}, "ground_state": {"method": "r²SCAN", "program": "dft", "energy_above_hull_meV_per_atom": 17, "magnetic_order": "none"}, "notes_on_the_results": {"notes": ["Every transition is moved up by 0.74 eV, which makes the least direct gap 5.21 eV, as in HSE06. The band gap in HSE06 is 4.89 eV, and without phonons nothing is absorbed between the two.", "The transition across r²SCAN's least direct gap, at the zone-boundary point k = (0.5, 0, 0.5), is allowed: its Kane energy 2|p|²/m is 3.73 eV, as a mean over polarisations (4.0 across c and 3.2 along c).", "Up to 12 eV, the mean ε₂, smoothed by 0.1 eV, has peaks of 4.3 at 6.1 eV and 4.2 at 8.7 eV."]}, "run_times": {"this_property": ["HSE06 single point with band energies (5 atoms, 108 k-points, bands at 1 k-point): 11 s on 16 vCPUs (Intel Xeon).", "r²SCAN single point with independent-particle optics (5 atoms, 256 k-points, 35 bands, k·p interpolation between the k-points): 18 s on 4 vCPUs (Intel Xeon).", "r²SCAN single point with independent-particle optics (5 atoms, 256 k-points, 1 k-point for the optics, 10 empty bands): 4 s on 4 vCPUs (Intel Xeon).", "Together these used 4.4 vCPU-minutes."]}}